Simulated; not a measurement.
{"formula": "CsGeH3", "space_group": "Pnma", "property": "relaxed structure and formation energy", "method": {"name": "r²SCAN", "program": "dft", "known_error": "On compounds other than oxides and halides in our tests, it missed measured formation enthalpies by 0.06 eV per atom and volumes by 1.6% on average. Its competing phases and elements may have used any of our builds. Put on one zero, their energies agreed within 0.13 meV per atom in nine of ten, but about one magnetic run in fifty ended in another state."}, "notes": ["A learned potential took the relaxation's first steps, and DFT finished it. No distortion of lower symmetry was looked for, except any that an order of spins or orbitals brings, so the crystal may be unstable against one.", "The hull is built from a list of measured and predicted phases of these elements, in the same method. Most of those were relaxed by a learned potential and then loosely by DFT, which in a few left the potential's cell as it was.", "The formation energy leaves out zero-point energy, which matters with so much hydrogen.", "A label such as H1 counts that element's sites, in the structure's order.", "The formation energy is relative to bcc Cs, diamond Ge and H₂ molecules.", "The gap in r²SCAN is typically 20 to 30% too narrow, by our tests."], "structure": {"cell": {"a": 9.658, "b": 5.963, "c": 7.529}, "sites": [["Cs", "4c", 0.1934, 0.25, 0.1575], ["Ge", "4c", 0.0459, 0.25, 0.6547], ["H", "4c", 0.3828, 0.25, 0.8112], ["H", "8d", 0.0696, 0.0574, 0.8002]], "relaxed_in": "r²SCAN", "before_relaxation": {"source": "a guess, made by putting other elements into another crystal's structure, and relaxing or resizing it with learned potentials", "space_group": "Pnma", "cell": {"a": 9.718, "b": 5.912, "c": 7.601}, "sites": [["Cs", "4c", 0.19, 0.25, 0.155], ["Ge", "4c", 0.0497, 0.25, 0.657], ["H", "4c", 0.389, 0.25, 0.8104], ["H", "8d", 0.0733, 0.0573, 0.7998]]}}, "values": {"formation_energy_eV_per_atom": -0.212, "energy_above_hull_meV_per_atom": 0, "cohesive_energy_eV_per_atom": 2.53, "band_gap_eV": 2.97, "gap_is_direct": true, "least_direct_gap_eV": 2.97, "density_g_per_cm3": 3.19, "volume_Å3_per_atom": 21.68, "magnetic_order": "none", "dimensions_of_bonding": 3, "is_polar": false, "nearest_neighbours_Å": {"Ge–H": 1.6, "Cs–H": 3.12}, "neighbours": {"Cs": "9 H at 3.12 to 3.28 Å", "Ge": "3 H at 1.60 Å [GeH₃ trigonal pyramid]", "H1": "1 Ge at 1.60 Å and 3 Cs (1 at 3.18 and 2 at 3.28 Å)", "H2": "1 Ge at 1.60 Å and 3 Cs (1 at 3.12, 1 at 3.15 and 1 at 3.16 Å)"}, "shortest_distances_of_other_pairs_Å": {"Ge–Ge": 3.89, "Cs–Ge": 3.9}, "lowest_mixture_of_other_formulas": [{"formula": "H2", "share_of_atoms": 0.6}, {"formula": "CsGe", "space_group": "P-43n", "share_of_atoms": 0.4, "formation_energy_eV_per_atom": -0.318, "structure_is_from": "the Materials Project"}], "energy_above_that_mixture_meV_per_atom": -84}, "notes_on_the_results": {"notes": ["Another structure of this formula, one from Alexandria in space group Pmn2_1, lies 15 meV per atom above the crystal.", "The relaxed crystal is itself among the listed phases, one built by analogy with a form of KSiH₃.", "No moments survive from a start with parallel spins.", "The band gap is direct, at Γ."]}, "run_times": {"relaxation_and_ground_state": ["The learned potential PET-MAD, first guess at the structure, which DFT may not use (20 atoms): 12 s on 4 vCPUs (AMD EPYC).", "r²SCAN single point, 2 runs (20 atoms): 31 s (24 k-points, spin-polarised) and 31 s (90 k-points) on 4 vCPUs (Intel Xeon).", "r²SCAN relaxation (20 atoms, 24 k-points, 5 steps): 5 s on 16 vCPUs (AMD EPYC).", "r²SCAN single point with band energies (20 atoms, 24 k-points, bands at 57 k-points): 11 s on 16 vCPUs (Intel Xeon).", "r²SCAN single point with band energies (20 atoms, 24 k-points, bands at 4 k-points): 20 s on 4 vCPUs (Intel Xeon).", "Together these used 11 vCPU-minutes."]}}